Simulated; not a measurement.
{"material": "P-3m1 SiTe₂(0001) on Cmc2₁ WP₂(111)", "family": "joints between two conductors", "design": {"substrate": "WP2", "film": "SiTe2", "fit": 1}, "method": "One abrupt interface between two stoichiometric slabs in vacuum, at 0 K, with the film strained to the substrate. Indices are on the axes of each space group's standard setting. Each crystal was relaxed beforehand in r²SCAN+rVV10 in VASP. The learned potential PET-MAD ranked its faces and endings, and with D3 chose the arrangement, and but for magnetic metals and some other magnets set the film's thinning and inner displacements and each slab's far face, which DFT holds as they are. r²SCAN+rVV10 in our DFT code (PAW, 480 eV, dipole correction) relaxed up to 6 Å on each side of the interface, and the same atoms of each slab alone, for up to three pairs of endings. The values are those of the pair with the highest work of separation less the cost of its two cuts, which is the potential's less what the bare slabs gain in DFT.", "check_against_measurements": {"summary": "The works were compared with published values for 30 pairs. The 6 pairs of solid elements, whose values rest on estimated surface energies, were 0.27 J/m² off (root mean square), but the 24 of a metal on a carbide, nitride or boride, mostly measured as liquid drops and then raised by 28% (the median by which the solid metals' calculated surface energies exceed their liquids' measured surface tensions), were 1.3 J/m² too high on average, and their differences hardly beat predicting none (1.15 against 1.26 J/m²). The work functions of 41 faces, nearly all of elements, were 0.31 eV off, and 0.11 eV too low on average. Works between other compounds, and the distance, are unchecked. About a fifth of the library was added after this comparison: most of its magnets, ordered alloys and semimetals, every crystal of over 24 atoms, and those with Pr, Nd or a noble gas.", "properties": {"work of separation": {"bar": "missed, with an error in a change of 1.18 J/m², against a bar of 0.45 and 1.44 for predicting no change", "least_change_taken_as_resolved": "1.45 J/m²"}, "contact potential": {"bar": "missed, with an error in a change of 0.41 eV, against a bar of 0.30 and 0.82 for predicting no change", "least_change_taken_as_resolved": "0.45 eV"}}}, "warnings": ["Nothing tests how far the two crystals would react in time, or whether this interface could be grown. Other faces, endings or oxygen contents can give very different values."], "caution": "Some of these results are doubtful; see the notes after them.", "substrate": {"formula": "WP2", "space_group": "Cmc2_1", "lattice_lengths_A": [3.172, 11.144, 4.972], "face": "(111)", "cells_in_the_ending": 1, "outer_planes_before_relaxing": "P, W at 0.4 Å, WP₂ at 1.1 Å, P at 1.4 Å", "on_the_relaxed_bare_face": "each element's outermost atom lies at a depth of 0.0 Å for P and 0.7 Å for W", "bare_work_function_eV": 4.63}, "film": {"formula": "SiTe2", "space_group": "P-3m1", "lattice_lengths_A": [3.786, 3.786, 6.783], "face": "(0001)", "cells_in_the_ending": 1, "outer_planes_before_relaxing": "Te, Si at 1.6 Å", "on_the_relaxed_bare_face": "each element's outermost atom lies at a depth of 0.0 Å for Te and 1.6 Å for Si", "note": "The lattice lengths are the unstrained crystal's, and the bare levels the strained film's.", "bare_work_function_eV": 5.2}, "fit": "8 cells of SiTe₂(0001) on 3 of WP₂(111), with [11-20] along [11-2], in 101.4 Å² and 138 atoms; the film is strained by +2.0% and +0.1% in the plane and −1.0% along its normal", "values": {"work_of_separation_J_per_m2": 1.09, "shortest_distance_across_A": 2.59, "contact_potential_eV": 0.56}, "standard_errors": {}, "definitions": {"work_of_separation_J_per_m2": "The energy to part the interface into two relaxed slabs, with the film still strained.", "shortest_distance_across_A": "The shortest distance between an atom of the substrate and one of the film.", "contact_potential_eV": "The film's work function less the substrate's, on the bare faces that join."}, "search": ["the learned potential PET-MAD, with D3's dispersion, relaxed 32 placings, and has a work of separation of 1.12 J/m² for this one", "WP₂ ends, before relaxing and in one cell of its face, in P, W at 0.4 Å, WP₂ at 1.1 Å, P at 1.4 Å", "SiTe₂ ends, before relaxing and in one cell of its face, in Te, Si at 1.6 Å"], "other_endings": [], "bonding": "shortest distance across 2.59 Å (Te–P, the film's atom first); contacts within 1.17 times their covalent radii and 0.7 Å of both atoms' shortest: Te–P 3.0 per nm² at 2.59–2.66 Å, Te–W 6.9 per nm² at 2.63–3.08 Å", "structure": {"cell_A": [[-4.925, 5.833, 0.0], [-12.455, -5.833, 0.0], [0.0, 0.0, 38.4]], "symbols": "P W P P W P P W P P W P P W P P W P P W P P W P P W P P W P P W P P W P P W P P W P P W P P W P P W P P W P P W P P W P P W P P W P P W P P W P P W P P W P P W P P W P P W P P W P Te Si Te Te Si Te Te Si Te Te Si Te Te Si Te Te Si Te Te Si Te Te Si Te Te Si Te Te Si Te Te Si Te Te Si Te Te Si Te Te Si Te Te Si Te Te Si Te", "substrate_atoms": 90, "positions_from_the_learned_potential_A": [[-5.15, -2.24, 7.44], [-3.65, -0.36, 7.81], [-5.66, 0.86, 7.63], [-8.6, 1.99, 7.73], [-6.45, 3.04, 8.46], [-1.37, -0.36, 8.62], [-4.33, -0.65, 9.99], [-8.49, 1.23, 10.17], [-10.71, 2.4, 10.19], [-7.84, 3.61, 10.43], [-5.65, 4.63, 10.99], [-6.33, 1.25, 11.35], [-9.25, 0.89, 12.53], [-7.66, 2.8, 12.77], [-4.94, -1.87, 12.78], [-2.05, -0.66, 13.01], [-11.45, 0.38, 13.58], [-5.48, 2.82, 13.95], [-8.4, 2.49, 15.13], [-6.81, 4.38, 15.37], [-4.07, -0.27, 15.36], [-7.01, 0.93, 15.6], [-10.59, 1.96, 16.17], [-5.48, -1.43, 16.5], [-7.51, 4.02, 17.77], [-6.79, 0.11, 17.91], [-9.08, 1.27, 18.13], [-6.12, 2.41, 18.24], [-4.89, -2.26, 18.68], [-10.63, 0.1, 19.19], [-4.29, 3.59, 7.44], [-15.24, -0.36, 7.81], [-12.32, -4.97, 7.63], [-2.81, 1.99, 7.73], [-13.11, -2.8, 8.46], [-12.96, -0.36, 8.62], [-15.91, -0.65, 9.99], [-2.7, 1.23, 10.17], [-4.91, 2.4, 10.19], [-14.5, -2.22, 10.43], [-12.31, -1.2, 10.99], [-12.99, -4.58, 11.35], [-3.45, 0.89, 12.53], [-14.32, -3.04, 12.77], [-4.08, 3.97, 12.78], [-13.63, -0.66, 13.01], [-5.66, 0.38, 13.58], [-12.14, -3.01, 13.95], [-2.6, 2.5, 15.13], [-13.46, -1.47, 15.35], [-15.64, -0.27, 15.35], [-1.2, 0.92, 15.63], [-4.8, 1.94, 16.15], [-4.63, 4.42, 16.46], [-14.15, -1.79, 17.82], [-1.02, 0.13, 17.98], [-3.19, 1.34, 18.02], [-12.74, -3.4, 18.18], [-3.97, 3.53, 18.55], [-4.6, 0.08, 19.08], [-10.95, -2.24, 7.44], [-9.44, -0.36, 7.81], [-11.45, 0.86, 7.63], [-9.47, -3.84, 7.73], [-7.32, -2.8, 8.46], [-7.16, -0.36, 8.62], [-10.12, -0.65, 9.99], [-14.28, 1.23, 10.17], [-11.58, -3.44, 10.19], [-8.71, -2.22, 10.43], [-6.52, -1.2, 10.99], [-12.12, 1.25, 11.35], [-15.04, 0.89, 12.53], [-8.53, -3.04, 12.77], [-10.74, -1.87, 12.78], [-7.84, -0.66, 13.01], [-12.32, -5.46, 13.58], [-11.28, 2.82, 13.95], [-9.26, -3.34, 15.11], [-7.68, -1.46, 15.36], [-9.87, -0.27, 15.38], [-12.79, 0.93, 15.6], [-11.45, -3.89, 16.16], [-11.27, -1.45, 16.53], [-8.42, -1.78, 17.76], [-12.63, 0.16, 17.83], [-9.89, -4.5, 18.11], [-11.94, 2.45, 18.2], [-10.68, -2.24, 18.76], [-16.24, -0.01, 19.06], [-8.73, -4.08, 30.96], [-13.26, -0.44, 29.37], [-11.6, 1.03, 27.75], [-13.72, 1.71, 24.63], [-13.09, -0.38, 22.94], [-11.57, 1.28, 21.31], [-9.93, 2.48, 30.96], [-9.53, 0.29, 29.37], [-7.87, 1.76, 27.75], [-9.91, 2.44, 24.71], [-9.62, 0.27, 22.94], [-8.31, 2.71, 20.91], [-6.2, 3.21, 30.96], [-5.8, 1.02, 29.37], [-4.14, 2.49, 27.75], [-6.18, 3.3, 24.32], [-5.91, 1.2, 22.62], [-4.1, 2.79, 21.08], [-14.92, -1.9, 30.96], [-2.07, 1.75, 29.37], [-12.86, -2.62, 27.75], [-14.91, -1.95, 24.3], [-1.96, 1.86, 22.47], [-12.56, -2.35, 21.04], [-11.19, -1.17, 30.96], [-10.8, -3.36, 29.37], [-9.13, -1.89, 27.75], [-11.14, -1.13, 24.56], [-10.84, -3.29, 22.99], [-9.16, -2.04, 21.19], [-7.47, -0.44, 30.96], [-7.07, -2.63, 29.37], [-5.4, -1.16, 27.75], [-7.44, -0.33, 24.4], [-7.1, -2.68, 23.37], [-6.52, -0.83, 20.51], [-3.74, 0.29, 30.96], [-8.27, 3.94, 29.37], [-1.68, -0.43, 27.75], [-3.78, 0.4, 23.98], [-8.39, 3.82, 23.2], [-1.62, -0.17, 20.77], [-12.46, -4.81, 30.96], [-4.54, 4.67, 29.37], [-15.33, 0.3, 27.75], [-12.56, -4.77, 24.32], [-4.43, 4.82, 22.76], [-15.2, 0.43, 21.36]], "relaxed_positions_A": [[-5.15, -2.24, 7.44], [-3.65, -0.36, 7.81], [-5.66, 0.86, 7.63], [-8.6, 1.99, 7.73], [-6.45, 3.04, 8.46], [-1.37, -0.36, 8.62], [-4.33, -0.65, 9.99], [-8.49, 1.23, 10.17], [-10.71, 2.4, 10.19], [-7.84, 3.61, 10.43], [-5.65, 4.63, 10.99], [-6.33, 1.25, 11.35], [-9.25, 0.89, 12.53], [-7.66, 2.8, 12.77], [-4.94, -1.87, 12.78], [-2.05, -0.66, 13.01], [-11.45, 0.38, 13.58], [-5.48, 2.83, 13.96], [-8.39, 2.49, 15.15], [-6.79, 4.39, 15.37], [-4.06, -0.26, 15.38], [-6.98, 0.93, 15.61], [-10.58, 1.97, 16.19], [-5.48, -1.4, 16.52], [-7.51, 4.05, 17.77], [-6.73, 0.14, 17.94], [-9.02, 1.32, 18.15], [-6.1, 2.47, 18.24], [-4.86, -2.19, 18.71], [-10.55, 0.14, 19.23], [-4.29, 3.59, 7.44], [-15.24, -0.36, 7.81], [-12.32, -4.97, 7.63], [-2.81, 1.99, 7.73], [-13.11, -2.8, 8.46], [-12.96, -0.36, 8.62], [-15.91, -0.65, 9.99], [-2.7, 1.23, 10.17], [-4.91, 2.4, 10.19], [-14.5, -2.22, 10.43], [-12.31, -1.2, 10.99], [-12.99, -4.58, 11.35], [-3.45, 0.89, 12.53], [-14.32, -3.04, 12.77], [-4.08, 3.97, 12.78], [-13.63, -0.66, 13.01], [-5.66, 0.38, 13.58], [-12.14, -3.0, 13.96], [-2.58, 2.51, 15.14], [-13.44, -1.45, 15.37], [-15.63, -0.25, 15.38], [-1.18, 0.95, 15.62], [-4.8, 1.97, 16.17], [-4.63, 4.45, 16.49], [-14.14, -1.75, 17.85], [-0.99, 0.16, 17.96], [-3.15, 1.39, 18.01], [-12.73, -3.36, 18.22], [-3.95, 3.59, 18.62], [-4.55, 0.13, 19.12], [-10.95, -2.24, 7.44], [-9.44, -0.36, 7.81], [-11.45, 0.86, 7.63], [-9.47, -3.84, 7.73], [-7.32, -2.8, 8.46], [-7.16, -0.36, 8.62], [-10.12, -0.65, 9.99], [-14.28, 1.23, 10.17], [-11.58, -3.44, 10.19], [-8.71, -2.22, 10.43], [-6.52, -1.2, 10.99], [-12.12, 1.25, 11.35], [-15.04, 0.89, 12.53], [-8.53, -3.04, 12.77], [-10.74, -1.87, 12.78], [-7.84, -0.66, 13.01], [-12.32, -5.46, 13.58], [-11.27, 2.83, 13.96], [-9.24, -3.34, 15.14], [-7.66, -1.44, 15.36], [-9.85, -0.26, 15.39], [-12.77, 0.94, 15.63], [-11.45, -3.86, 16.19], [-11.25, -1.4, 16.55], [-8.39, -1.77, 17.77], [-12.57, 0.19, 17.9], [-9.82, -4.45, 18.12], [-11.9, 2.48, 18.26], [-10.65, -2.19, 18.76], [-16.2, 0.05, 19.04], [-8.75, -4.07, 31.24], [-13.28, -0.43, 29.64], [-11.62, 1.04, 28.02], [-13.81, 1.72, 24.81], [-13.18, -0.41, 23.15], [-11.52, 1.32, 21.4], [-9.95, 2.49, 31.24], [-9.55, 0.3, 29.64], [-7.89, 1.77, 28.02], [-9.94, 2.42, 24.84], [-9.7, 0.17, 23.09], [-8.29, 2.83, 20.93], [-6.22, 3.22, 31.24], [-5.82, 1.03, 29.64], [-4.16, 2.5, 28.02], [-6.22, 3.3, 24.38], [-5.99, 1.14, 22.79], [-4.12, 2.65, 21.07], [-14.94, -1.88, 31.24], [-2.09, 1.76, 29.64], [-12.88, -2.6, 28.02], [-15.01, -1.89, 24.44], [-1.98, 1.86, 22.55], [-12.61, -2.38, 21.13], [-11.21, -1.15, 31.24], [-10.82, -3.34, 29.64], [-9.15, -1.88, 28.02], [-11.21, -1.21, 24.69], [-10.85, -3.34, 23.0], [-9.17, -2.04, 21.28], [-7.49, -0.42, 31.24], [-7.09, -2.61, 29.64], [-5.42, -1.15, 28.02], [-7.49, -0.35, 24.55], [-7.17, -2.73, 23.52], [-6.51, -0.79, 20.58], [-3.76, 0.31, 31.24], [-8.29, 3.95, 29.64], [-1.7, -0.42, 28.02], [-3.82, 0.4, 24.11], [-8.47, 3.82, 23.3], [-1.57, -0.16, 20.79], [-12.48, -4.8, 31.24], [-4.56, 4.68, 29.64], [-15.35, 0.31, 28.02], [-12.58, -4.87, 24.31], [-4.43, 4.77, 22.72], [-15.11, 0.38, 21.37]], "largest_force_eV_per_A": 0.065}, "notes_on_the_results": {"warnings": ["The joined cell has rearranged, moving an atom of Te in SiTe₂ by 1.5 Å, and another search could end elsewhere.", "The crystals have begun to react or mix, and the values include that. These atoms have lost at least half of their shortest bonds to their own crystal, and are bonded to the other: 1 Te of SiTe₂ (from Si to P)."]}, "run_times": ["structure search with the learned potential PET-MAD and D3 (138 atoms): 246 s on 16 vCPUs (AMD EPYC).", "r²SCAN+rVV10 relaxation of a slab in our DFT code, 3 runs (48 to 138 atoms): 74 to 361 s each on 16 vCPUs (AMD EPYC).", "r²SCAN+rVV10 single point of a slab in our DFT code, 3 runs (48 to 138 atoms): 71 to 287 s each on 16 vCPUs (AMD EPYC, Intel Xeon)."]}